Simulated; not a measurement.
{"formula": "Mg4TiN4", "space_group": "P-1", "property": "point defect", "of": {"defect": "Tm on Mg's site", "site": ["Mg", "2i", 0.2548, 0.7401, 0.5028]}, "method": {"name": "r²SCAN supercell at one k-point, searched from several starting structures in PBEsol, relaxed in VASP, given its energies by single points in our DFT code, corrected for its size, and set against HSE06's band edges, with the 4f electrons of Tm held in the core, as many as Tm³⁺ has", "program": "VASP 6.6.1 for the supercells' structures, with our DFT code for their energies, our DFT code for the band edges and the permittivity, and pydefect 0.10.1 for the correction", "known_error": "This sort of defect wasn't checked systematically, but donors' levels deeper than 0.1 eV were 0.4 eV from measured ones on average, and anion vacancies' 0.6 eV; any level at which the 4f shell of Tm gains or loses an electron is missing, and so is any charge that needs one; formation energies were 0.5 eV off for Schottky and Frenkel pairs, nearly all in halides, and a like calculation of neutral oxygen vacancies was 0.8 eV off. All those tests but the oxygen vacancies' had VASP's energies for the supercells, and not our DFT code's. The cells weren't relaxed again in our DFT code, which would usually change the energies only slightly."}, "notes": ["Aligned by the mean electrostatic potential, HSE06's valence-band top lies 0.58 eV below r²SCAN's, and its conduction-band bottom 0.01 eV below r²SCAN's, whose gap is 2.22 eV with the supercell's settings. Unless it is said below, a deep level stays put while those edges move, so its depth changes by that edge's shift.", "The remaining notes are on the crystal's structure and ground state.", "The gap in r²SCAN is typically 20 to 30% too narrow, by our tests."], "caution": "Some of these results are doubtful; see the notes after them.", "structure": {"cell": {"a": 5.424, "b": 5.443, "c": 8.218, "alpha": 70.68, "beta": 83.59, "gamma": 68.87}, "sites": [["Mg", "2i", 0.2267, 0.3235, 0.2957], ["Mg", "2i", 0.2366, 0.5549, 0.9259], ["Mg", "2i", 0.242, 0.9793, 0.0867], ["Mg", "2i", 0.2548, 0.7401, 0.5028], ["Ti", "2i", 0.2222, 0.1072, 0.7301], ["N", "2i", 0.0063, 0.9148, 0.696], ["N", "2i", 0.01, 0.309, 0.8792], ["N", "2i", 0.3404, 0.3196, 0.5267], ["N", "2i", 0.4929, 0.8088, 0.8915]], "relaxed_in": "r²SCAN", "starting_structure": "a calculated one from the Materials Project"}, "values": {"host_band_gap_eV": 2.78, "stable_charges": [1, 0], "further_charges_may_be_stable": true, "transition_levels": [{"charges": "+1/0", "above_valence_band_eV": 2.66, "below_conduction_band_eV": 0.13, "kind": "probably a shallow donor"}], "formation_energy_with_fermi_level_at_valence_band_top_eV": {"+1": -1.53, "0": 1.13}, "formation_energy_with_fermi_level_in_mid_gap_eV": -0.13, "growth_for_these_energies": {"favours_the_defect": "most", "chemical_potentials_from_elements_at_0_K_eV": {"Tm": -1.97, "Mg": 0.0}, "in_equilibrium_with": ["the phases into which the crystal would decompose, in its place", "elemental Mg", "solid Mg₃N₂ from the Materials Project", "solid TmN from the Materials Project"]}, "unpaired_electrons_outside_4f_shells": {"+1": 0, "0": 1}}, "ground_state": {"method": "r²SCAN", "program": "our DFT code", "energy_above_hull_meV_per_atom": 34, "magnetic_order": "none"}, "notes_on_the_results": {"notes": ["Charges from +1 to −1 were calculated, in a supercell of 72 atoms whose images lie 10.2 Å apart. There, at one mean-value k-point, away from Γ, VASP relaxed twelve defect structures with PBEsol, and then, with r²SCAN, the best at each charge that the defect held. A relaxation stops, often at its first step in the second functional, once it is predicted to gain under 4 meV more in the first or 8 meV in the second, and that gain is counted. One that runs out of steps may have up to 50 meV left. The size correction (after Kumagai and Oba) uses a static permittivity of 11.7 to 13.0 by axis. Of three sites it is on the one that is lowest at a charge of +1, by 0.07 and 0.12 eV in PBEsol. Its other charges were started only there, and on another site its levels may differ. Of the four sites that Mg has, only three were calculated.", "The formation energies and levels are from single points in our DFT code with r²SCAN, at the same k-point, on the structures that VASP relaxed: the perfect cell's and the defect's at charges of +1, 0 and −1. The elements' energies are our DFT code's too, as the chemical potentials are. The structures, the spins and the orbitals that decide which states count are VASP's. So are r²SCAN's own gap and band edges above. Our DFT code holds the 4f electrons of Tm in the core too, with an f projector that was set by agreement with VASP.", "At a charge of 0 the electron has a wide orbital made of the band's own states, so that electron's energy is counted from the conduction-band bottom, and moves with it from r²SCAN to HSE06.", "At a charge of +1, it has 4 N at 2.18 to 2.26 Å, where Mg had 4 N at 2.10 to 2.20 Å. At a charge of 0, with one unpaired electron and 30% of the atoms' spin on one Tm, it has 4 N at 2.17 to 2.33 Å, where Mg had 4 N at 2.10 to 2.20 Å.", "These energies put the crystal 34 meV per atom above its competing phases of other formulas, so it is taken as level with them, which narrows the chemical potentials' range or fixes them.", "The 4f electrons of Tm are held in the core, so any band edge, level or trapping that they would bring is left out. At a charge of −1 the extra electrons spread widely from each of the search's usual starting structures that settled in PBEsol, whose conduction band lies too low. So four distorted starting structures were relaxed again at a k-point where that band lies 0.61 eV higher. None gave a settled structure with those electrons localised in the gap. A DX centre isn't ruled out.", "With the Fermi level at the valence-band top, the formation energy is 4.26 eV at a charge of −1. By these runs that charge is never stable, and in a larger cell the defect may not keep it.", "N₂ is taken as no richer than at 1000 K and 1 bar, and all else is at 0 K. With the Fermi level less than 1.53 eV above the valence-band top its energy is below zero, so it would form until it had pushed the Fermi level back.", "The level (+1/0) is probably shallow, since nearly all of its depth is the correction for the cell's size. Only the nearest neighbours are listed, so longer bonds may be left out. HSE06 often makes so wide a gap too narrow, by a few tenths of an eV or, in the widest, by over 2 eV, so levels may lie further from one edge or both than is given, and one just inside the true gap may be missed. The edges' error also passes into the formation energies of charged states, and of those with a shallow or localised carrier."]}, "run_times": {"this_property": ["Our DFT code, r²SCAN single point (18 atoms, 60 k-points): 14 s on 4 vCPUs (Intel Xeon 6975P-C).", "Our DFT code, HSE06 single point with band energies (18 atoms, 60 k-points, bands at 1 k-point): 93 s on 16 vCPUs (Intel Xeon).", "Our DFT code, r²SCAN single point with band energies (18 atoms, 120 k-points, bands at 4 k-points): 26 s on 4 vCPUs (Intel Xeon Platinum 8488C).", "Our DFT code, r²SCAN DFPT Γ-point phonons, permittivity and Born charges with their ground state (18 atoms, 75 k-points, further k-points of its own for the field's response): 61 s on 16 vCPUs (AMD EPYC).", "pydefect, finite-size charge corrections, 12 runs: 3 to 4 s each on 4 vCPUs (AMD EPYC), summing to 40 s.", "Our DFT code, r²SCAN single point, 3 runs (72 atoms, 1 k-point): from 21 s (charged cell) to 34 s (spin-polarised) on 16 vCPUs (Intel Xeon), summing to 77 s.", "Our DFT code, r²SCAN single point (72 atoms, 1 k-point): 17 s on 4 vCPUs (Intel Xeon).", "Its runs, timed or not, include those on the perfect crystal, and any on an element, but not those behind its hull of competing phases."]}}